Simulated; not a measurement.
{"formula": "IrInSb", "space_group": "F-43m", "property": "optical response and colour of a metal", "method": {"name": "r²SCAN", "program": "dft", "known_error": "In our tests on 21 metals, its reflectance near 633 nm missed the measured one by 4 percentage points in the median, but by 19 to 28 in copper, TiN and AuAl₂, and in an earlier test by 38 in VN."}, "notes": ["The spectrum is that of independent particles, without local fields or spin–orbit coupling. The free electrons' damping isn't calculated, but taken as 0.1 eV. The transitions between bands are smeared by 0.1 eV, and their lifetimes, which would smooth peaks and dips, are left out.", "A reflectance is a flat surface's at normal incidence, and the colour is that of its mirror reflection in daylight. They and ε are means over polarisations. The film is free-standing and has that mean ε, and the sunlight is AM1.5G. The sphere is far smaller than the wavelength, and a value for a range is a mean over photon energy.", "The lowest plasmon is taken as the first energy at which ε₁ rises through zero with an ε₂ under 2, or under 5 if that zero is sharp. The strongest peak of energy loss can lie far higher. Over 8 eV ε₁ often grazes zero, so the plasmon can be many eV wide, and another zero could have counted. Its energy hasn't been tested against measurement."], "structure": {"cell": {"a": 6.37}, "sites": [["Ir", "4a", 0, 0, 0], ["In", "4c", 0.25, 0.25, 0.25], ["Sb", "4d", 0.75, 0.75, 0.75]], "relaxed_in": "r²SCAN", "starting_structure": "a calculated one from the Alexandria database"}, "values": {"unscreened_plasma_energy_of_free_electrons_eV": 5.57, "lowest_plasmon_eV": 14.01, "interband_onset_eV": null, "reflectance_percent": {"450 nm": 42, "550 nm": 46, "633 nm": 49, "650 nm": 50}, "permittivity_at_633_nm": {"ε1": -1.4, "ε2": 13}, "interband_ε2": {"0.5 eV": 22, "0.75 eV": 34, "1 eV": 27, "1.25 eV": 18, "1.5 eV": 16, "2 eV": 13, "3 eV": 9.9, "5 eV": 8.3}, "plasmonic_quality_−ε1/ε2_at_633_nm": 0.11, "colour_CIELAB": {"L*": 74, "a*": 2, "b*": 5, "C*": 6}, "sunlight_absorbed_by_an_opaque_piece_percent": 42, "daylight_through_a_10_nm_film_percent": 35, "absorption_of_a_small_sphere_in_water_um2_per_um3": {"400 to 700 nm": 21, "700 to 1350 nm": 7.2}, "mean_interband_ε2_from_800_to_2500_nm": 25}, "ground_state": {"method": "r²SCAN", "program": "dft", "energy_above_hull_meV_per_atom": 84, "magnetic_order": "none"}, "notes_on_the_results": {"notes": ["The mean ε₁ first rises through zero at 2.39 eV, but with an ε₂ of 11 that is too damped to count as a plasmon. The lowest zero that is sharp, or has little loss, is the plasmon at 14.01 eV.", "Up to 8 eV, the mean ε₂ of the transitions between bands has local peaks of 36 at 0.7 eV and 16 at 5.7 eV. It is already over 1 at 0.3 eV, the lowest energy that is looked at, so no onset is given. A clear window, in which it stays under 1 just above the plasmon, is looked for only where the plasmon lies under 5 eV.", "Between 0.5 and 5 eV, a small sphere of it in water absorbs with its most prominent peak at 4.72 eV, where its cross-section for each volume is 39 μm² per μm³ and ε is 2.6 + 8.6i. The sphere's plasmon needs ε₁ near −3.5 and a small ε₂."]}, "run_times": {"this_property": ["r²SCAN single point with independent-particle optics (3 atoms, 1,024 k-points, 48 bands, k·p interpolation between the k-points): 18 s on 4 vCPUs (Intel Xeon)."]}}